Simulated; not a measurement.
{"formula": "C16H8Cl2Cu2N4O2", "space_group": "P-1", "property": "Seebeck coefficient against doping and temperature", "of": {"carriers": "holes"}, "method": {"name": "Boltzmann equation at a constant relaxation time, on r²SCAN's bands with spin–orbit coupling and without rVV10", "program": "The DFT code and BoltzTraP2 26.3.1", "known_error": "In our tests on 18 doped crystals with gaps under 1 eV in r²SCAN, it missed 76 measured coefficients by 24 μV/K in the median, and nine in ten by under 100. Our checks add no k-points between the lines that a note describes, so a value can occasionally be off by several times what they show, above all where many bands cross near an edge, as in a supercell."}, "notes": ["The undoped values hang on the gap, and the coefficient above all on the assumption that electrons and holes have the same relaxation time.", "Each mass is that of one parabolic band with as many holes and the same conductivity or Seebeck coefficient. Those are of the holes alone, and count the undoped crystal's own among them.", "While one sign of carrier conducts, the coefficient depends on how the relaxation time changes with energy, and not on its length. The second set of values has scattering in proportion to the density of states, which in doped crystals missed measurements by more, nearly always falling short, and sometimes had the wrong sign.", "Doping only moves the Fermi level in the static crystal's bands, which is crude at 10²¹ per cm³. Phonon drag and polarons are left out, and whether the crystal can be so doped or so heated isn't calculated.", "The remaining notes are on the crystal's structure and ground state.", "r²SCAN binds monovalent Cu in halides too weakly against divalent Cu and the metal, by 0.3 to 0.5 eV for each Cu atom in our tests against measurement. So it makes the real CuCl, CuBr and CuI unstable, and halides with less Cu too stable.", "r²SCAN+rVV10 puts Cu's and Ag's filled d levels too high, so such a compound's gap is typically 0.6 to 1.1 eV too narrow, and can close."], "caution": "Some of these results are doubtful; see the notes after them.", "structure": {"cell": {"a": 3.638, "b": 9.026, "c": 10.893, "alpha": 77.35, "beta": 90.7, "gamma": 87.39}, "sites": [["Cu", "2i", 0.1448, 0.0665, 0.3527], ["C", "2i", 0.0159, 0.4991, 0.2262], ["C", "2i", 0.0565, 0.3025, 0.6566], ["C", "2i", 0.1021, 0.45, 0.6669], ["C", "2i", 0.1145, 0.7946, 0.2459], ["C", "2i", 0.178, 0.5959, 0.1301], ["C", "2i", 0.3443, 0.984, 0.1179], ["C", "2i", 0.3757, 0.8614, 0.0589], ["C", "2i", 0.4586, 0.1372, 0.0603], ["O", "2i", 0.4056, 0.2485, 0.108], ["N", "2i", 0.1894, 0.9435, 0.2319], ["N", "2i", 0.2271, 0.7414, 0.1413], ["H", "2i", 0.0222, 0.6166, 0.7818], ["H", "2i", 0.1506, 0.2589, 0.5768], ["H", "2i", 0.2356, 0.5286, 0.5934], ["H", "2i", 0.2743, 0.5674, 0.0444], ["Cl", "2i", 0.3544, 0.8259, 0.5786]], "relaxed_in": "r²SCAN+rVV10", "starting_structure": "a measured one from the Crystallography Open Database"}, "values": {"net_doping_per_cm3": [1e+18, 1e+19, 1e+20, 1e+21], "seebeck_coefficient_microvolt_per_K": {"300 K": [17, 352, 339, 138], "600 K": [98, 109, 196, 179], "900 K": [143, 145, 162, 185]}, "seebeck_coefficient_with_scattering_by_density_of_states_microvolt_per_K": {"300 K": [39, 384, 377, 158], "600 K": [150, 160, 229, 170], "900 K": [170, 172, 183, 174]}, "seebeck_coefficient_by_axis_microvolt_per_K": {"best conducting": {"300 K": [209, 451, 356, 147], "600 K": [188, 197, 258, 186], "900 K": [195, 197, 208, 195]}, "second": {"300 K": [-439, 192, 250, 26], "600 K": [-251, -252, -229, 83], "900 K": [-174, -175, -180, 66]}, "third": {"300 K": [67, -256, 196, 23], "600 K": [33, 40, 66, -55], "900 K": [39, 40, 49, -183]}}, "conductivity_over_relaxation_time_1e18_per_ohm_m_s": {"300 K": [0.024, 0.034, 0.25, 2.5], "600 K": [0.44, 0.44, 0.53, 2.7], "900 K": [1.2, 1.2, 1.3, 2.9]}, "conductivity_over_relaxation_time_by_axis_1e18_per_ohm_m_s": {"best conducting": {"300 K": [0.045, 0.078, 0.63, 6.9], "600 K": [0.99, 1.0, 1.3, 7.6], "900 K": [3.0, 3.0, 3.3, 8.3]}, "second": {"300 K": [0.02, 0.014, 0.097, 0.5], "600 K": [0.24, 0.23, 0.16, 0.34], "900 K": [0.44, 0.43, 0.39, 0.29]}, "third": {"300 K": [0.0079, 0.0089, 0.017, 0.082], "600 K": [0.081, 0.081, 0.09, 0.067], "900 K": [0.15, 0.15, 0.16, 0.14]}}, "undoped_seebeck_coefficient_microvolt_per_K": {"300 K": -39, "600 K": 97, "900 K": 143}, "undoped_seebeck_coefficient_with_scattering_by_density_of_states_microvolt_per_K": {"300 K": -17, "600 K": 149, "900 K": 170}, "undoped_seebeck_coefficient_by_axis_microvolt_per_K": {"best conducting": {"300 K": 146, "600 K": 187, "900 K": 195}, "second": {"300 K": -435, "600 K": -251, "900 K": -174}, "third": {"300 K": 26, "600 K": 32, "900 K": 39}}, "undoped_conductivity_over_relaxation_time_1e18_per_ohm_m_s": {"300 K": 0.024, "600 K": 0.44, "900 K": 1.2}, "undoped_conductivity_over_relaxation_time_by_axis_1e18_per_ohm_m_s": {"best conducting": {"300 K": 0.043, "600 K": 0.99, "900 K": 3.0}, "second": {"300 K": 0.022, "600 K": 0.24, "900 K": 0.44}, "third": {"300 K": 0.0079, "600 K": 0.081, "900 K": 0.15}}, "undoped_carriers_of_each_sign_per_cm3": {"300 K": 4.3e+18, "600 K": 9.9e+19, "900 K": 3.1e+20}, "fermi_level_below_the_valence_band_top_eV": {"300 K": [-0.13, -0.11, -0.05, 0.03], "600 K": [-0.13, -0.13, -0.11, 0.01], "900 K": [-0.13, -0.13, -0.12, -0.02]}, "conductivity_mass_in_electron_masses": {"300 K": [11, 11, 11, 11], "600 K": [11, 11, 11, 11], "900 K": [11, 11, 11, 11]}, "seebeck_mass_in_electron_masses": {"300 K": [6.7, 6.7, 6.6, 5.4], "600 K": [4.7, 4.7, 4.6, 4.1], "900 K": [3.7, 3.7, 3.7, 3.5]}, "highest_power_factor_over_relaxation_time_1e10_W_per_m_K2_s": {"300 K": 5.0, "600 K": 8.6, "900 K": 9.9}, "doping_at_that_power_factor_per_cm3": {"300 K": 6e+20, "600 K": 1e+21, "900 K": 1e+21}, "seebeck_coefficient_at_that_power_factor_microvolt_per_K": {"300 K": 180, "600 K": 179, "900 K": 185}, "gap_of_these_bands_eV": 0.25}, "ground_state": {"method": "r²SCAN+rVV10", "program": "dft", "energy_above_hull_meV_per_atom": 234, "magnetic_order": "none"}, "notes_on_the_results": {"notes": ["The undoped crystal's own electrons and holes change the coefficient by 10 μV/K or more up to 10¹⁹ per cm³ at 300 K, up to 10²⁰ at 600 K and up to 10²¹ at 900 K, and the second set's often at heavier doping and lower temperature too. Those values hang on the gap, and on giving electrons and holes the same relaxation time. r²SCAN usually makes a gap too narrow. HSE06 gives these bands a gap of 0.80 eV.", "The holes are so heavy that they may hop rather than move in bands, which the calculation assumes.", "The bands have a gap of 0.25 eV, against a gap of 0.26 eV without spin–orbit coupling.", "Within 0.3 eV of their top, the valence bands have maxima at Γ (one valley) and at the zone-boundary point k = (0, 0, 0.5) (one valley, 0.11 eV lower). Here k is in the reciprocal axes of the conventional cell. Valleys with a barrier of under 15 meV between them count as one. Where two bands cross, the interpolation can make the crossing look like a valley.", "The sums count the calculated bands' states within 1.2 eV of the band edges, with BoltzTraP2's limit on the Fermi function's argument (fd._FD_XMAX) set to 60. For the second set, our script finds the mean squared velocity at each energy in bins of 0.005 meV, on up to eight randomly shifted k-meshes.", "BoltzTraP2 interpolated the bands from 242 k-points that symmetry leaves distinct, and misses further points near the edges by about 1 meV. The crystal's lattice planes lie up to 10.6 Å apart, so each k-point near a band edge was put on a line of 12 across the zone, at right angles to those planes. As a check, the sums were repeated with lines of half as many, and with a Fourier series that is smoother from one line to the next, and on a coarser mesh of the interpolated bands, each time with other random shifts. That changes the given tables of Seebeck coefficients and conductivities by 3% or less, with a coefficient's size taken as at least 86 μV/K and at most 500.", "The values without an axis are for grains of all orientations side by side. In so low a symmetry the axes are the conductivity's principal ones, which are found anew at each doping and temperature. It can conduct under 5% as well along the second and along the third as it does at best, so the coefficient there is of little use, and a few carriers of the other sign can set it.", "The highest power factor is sought among the dopings of 10¹⁷ to 10²¹ per cm³ that give the coefficient the carriers' own sign, and leave the Fermi level within 0.5 eV of the gap. At 600 and 900 K it is still rising at one of those limits.", "The remaining notes are on the crystal's structure and ground state.", "Its volume ends 5% smaller than in the measured structure from which it began. The calculation leaves out thermal and zero-point expansion."]}, "run_times": {"this_property": ["r²SCAN single point, 2 runs (34 atoms): 9 s (32 k-points) and 19 s (120 k-points) on 16 vCPUs (AMD EPYC).", "r²SCAN single point with band energies, 2 runs (34 atoms, 72 k-points): 13 s (bands at 29 k-points) and 27 s (bands at 193 k-points) on 16 vCPUs (AMD EPYC).", "r²SCAN+SOC single point with band energies, 2 runs (34 atoms, 60 k-points): 62 s (bands at 40 k-points) and 78 s (bands at 61 k-points) on 16 vCPUs (Intel Xeon).", "r²SCAN+SOC single point with band energies (34 atoms, 60 k-points, bands at 187 k-points): 99 s on 16 vCPUs (Intel Xeon).", "BoltzTraP2, band interpolation and Boltzmann transport, 4 runs (34 atoms, 11 bands): from 8 s (122 irreducible k-points) to 29 s (242 irreducible k-points) on 4 vCPUs (AMD EPYC), summing to 62 s.", "BoltzTraP2, band interpolation and search for valleys (34 atoms, 11 bands, 61 irreducible k-points): 2 s on 4 vCPUs (Intel Xeon).", "Together these used 86 vCPU-minutes."]}}